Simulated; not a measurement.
{"property": "how strain changes a hop's barrier", "host": "4H-SiC", "formula": "SiC", "defect": "N on a site of C paired with a vacancy of C", "symbol": "N_C–v_C", "method": "Plane-wave PAW DFT, in a supercell of 160 sites with one k-point away from Γ, Gaussian smearing of 0.01 eV and no symmetry, at 0 K and without vibrations, dispersion or spin–orbit coupling. The starts are the lowest form and the highest saddle of the lowest path for long-range travel that a search with elastic bands had found in r²SCAN, without strain and with an older build. That path keeps the vacancy within 4.4 Å of the guest. r²SCAN relaxed the atoms to 0.005 eV/Å without strain, and to 0.01 at each strain of the series. The saddle, to twice those forces, came from a minimum-mode search that tested its curvature and order once but not its ends, and was mostly followed by relaxations across that mode and our own Newton steps along it. HSE06 and PBEsol each moved the atoms again, without strain. Each method has its own lattice and elastic constants, and its cutoff's middle is 570 eV in r²SCAN, 510 eV in HSE06 and 510 eV in PBEsol. Each relaxed cell was searched for lower electronic states. A strained one starts from the unstrained structure and magnetic order, so another form may come lower under strain. Dipoles come from the stress less the perfect supercell's, averaged over the defect's own symmetry. Charged formation energies have Kumagai and Oba's correction, with r²SCAN's static permittivity and its slope in the strain. Their dipoles take the band edge's own slope, in place of the program's estimated offset. A barrier is a plain difference of energies.", "known_error": "This kind missed its check against measurements. The main methods missed five measured migration volumes, all small, by 93% of their mean size on average. Only one was in a host with a gap, germanium, where r²SCAN has the right sign but over twice the size. No saddle's anisotropy was checked. A migration volume can depend on the supercell's size, mostly in oxides and Ge. In r²SCAN a larger supercell changed 13 of 77 migration volumes by over 10% and 0.5 Å³, with a median of 19% among those. Ten of them were among the 32 in oxides, and two among the five in Ge.", "definitions": "Strain and stress are positive in tension. The conventional cell's a lies along x and its b in the plane of x and y, and tensors are listed as xx, yy, zz, yz, xz and xy. The elastic dipole is minus the formation energy's slope in the strain, with the atoms' chemical potentials fixed. The relaxation volume is that energy's slope in the pressure, where 1 Å³ is 6.24 meV/GPa. It's the crystal's change of volume at a fixed number of sites. An atom's listed neighbours are only its nearest, and may leave out bonds that are over about a tenth longer. So these volumes and the series leave out the new site that a vacancy's atom may take elsewhere, which its formation volume and enthalpy would include. A charged defect's values depend on where its electrons go, and have the Fermi level tied to the valence band's top unless they name the conduction band. Where a strain splits either edge, dipoles and slopes take its mean. The barrier is the saddle's energy over the lowest form's, which needn't lie beside it, and leaves out the defect's formation. The migration dipole is the saddle's less the mean over the lowest form's orientations, and a positive migration volume means that pressure raises the barrier. Under biaxial strain the crystal is a film on the named plane with a free face, and under uniaxial stress a bar along the named direction with free sides, both by linear elasticity. Slopes are for the printed orientation under each equivalent plane or direction. The series takes at each sign the one that lowers the energy most, as if the defect could turn, and does so for the form and the saddle separately, so it gives the easiest copy of this hop, which needn't be enough for long-range travel. The barrier's slopes hold only while a strain splits the lowest form's orientations by less than kT.", "notes": ["Another form lay within 0.15 eV of the lowest, and could fall below it under strain.", "This charge needn't be the stable one at a given Fermi level.", "The series changes the barrier by more than the margin at which the search met another saddle on this path. No such rival was strained, so at the larger strains this needn't be the barrier to travel.", "Without strain, one such path runs only within one plane, or any equivalent one, and the search found none as low that spreads further."], "host_crystal": {"space_group": "P6_3mc", "a_b_c_Å": {"r²SCAN": [3.078, 3.078, 10.077], "HSE06": [3.073, 3.073, 10.056], "PBEsol": [3.078, 3.078, 10.075]}, "volume_per_atom_Å3": {"r²SCAN": 10.33, "HSE06": 10.28, "PBEsol": 10.33}, "bulk_modulus_GPa": {"r²SCAN": 227, "HSE06": 232, "PBEsol": 222}, "elastic_constants_in_r²SCAN_GPa": {"C11": 525, "C12": 108, "C13": 51, "C33": 573, "C44": 172, "C66": 208}, "band_gap_eV": {"r²SCAN": 2.61, "HSE06": 3.15, "PBEsol": 2.12}, "gap_under_pressure_meV_per_GPa": {"r²SCAN": 2.3, "HSE06": 2.3, "PBEsol": 1.1}}, "lowest_form": {"charge": -1, "net_spin_μB": 0, "structure_in_r²SCAN": {"point_group_within_0.1_Å": "m", "in_words": "One N has 3 Si at 1.79 Å, and lies 0.23 Å from a site of C, which in the perfect crystal has 4 neighbours at a mean 1.89 Å. One Si lies between the sites, with 2 C at 2.15 to 2.16 Å and 3 Si at 2.32 to 2.42 Å. A site of Si, which in the perfect crystal has 4 neighbours at a mean 1.89 Å, is empty, with 2 C at 1.83 Å and 1 N at 2.12 Å from its middle. A site of C, which in the perfect crystal has 4 neighbours at a mean 1.89 Å, is empty, with 3 Si at 1.86 to 1.95 Å from its middle.", "nearest_atoms_Å": ["Si 0.09 0.05 -0.71", "N -0.53 -0.30 1.86", "Si -2.04 0.56 2.27", "Si 0.98 0.56 2.30", "Si -0.53 -2.05 2.27", "C -1.98 0.61 -0.93", "C -0.46 -2.02 -0.93", "Si 0.84 2.30 -0.22", "Si 2.41 -0.42 -0.22", "Si 0.89 0.51 -2.84"]}, "Bader_charges_and_volumes_in_r²SCAN": "N -2.35 e and 14.8 Å³; Si +1.55 e and 9.4 Å³; the perfect host's C -2.89 e and 16.5 Å³; the perfect host's Si +2.89 e and 4.2 Å³", "elastic_dipole_eV": {"r²SCAN": [-18.2, -4.6, 16.2, 3.1, 5.4, -11.8], "HSE06": [-18.8, -5.2, 15.5, 3.1, 5.4, -11.8], "PBEsol": [-18.2, -5.8, 13.1, 2.9, 5.0, -10.8]}, "relaxation_volume_Å3": {"r²SCAN": -1.5, "HSE06": -1.9, "PBEsol": -2.6}, "relaxation_volume_with_the_Fermi_level_at_the_conduction_band_Å3": {"r²SCAN": -1.8, "HSE06": -2.3, "PBEsol": -2.7}}, "saddle": {"charge": -1, "net_spin_μB": 0, "structure_in_r²SCAN": {"point_group_within_0.1_Å": "1", "in_words": "One N has 3 Si at 1.72 to 1.77 Å, and lies 0.44 Å from a site of C, which in the perfect crystal has 4 neighbours at a mean 1.89 Å. One C lies between the sites, with 2 Si at 1.78 to 1.79 Å and 1 Si at 1.96 Å. A site of C, which in the perfect crystal has 4 neighbours at a mean 1.89 Å, is empty, with 1 Si at 1.57 Å, 2 Si at 1.79 to 1.89 Å and 1 Si at 2.35 Å from its middle. A site of C, which in the perfect crystal has 4 neighbours at a mean 1.89 Å, is empty, with 4 Si at 1.70 to 1.91 Å from its middle. The host's other largest moves are Si by 0.56 Å, Si by 0.47 Å and Si by 0.31 Å.", "nearest_atoms_Å": ["C 0.40 -0.13 -0.05", "N -1.93 -0.38 0.91", "Si 0.53 0.86 1.44", "Si 1.43 -0.20 -1.51", "Si -3.16 0.66 1.48", "Si -1.63 -2.00 1.48", "Si -1.42 -0.20 -0.78", "Si 1.43 -1.90 1.35", "Si 0.16 0.60 -3.51", "Si -0.06 2.43 -0.99", "Si 2.97 0.82 1.55"]}, "Bader_charges_and_volumes_in_r²SCAN": "N -2.39 e and 14.0 Å³; C -2.46 e and 14.9 Å³", "elastic_dipole_eV": {"r²SCAN": [-1.1, 5.7, 5.1, 9.2, -8.4, 7.7], "HSE06": [-1.7, 5.3, 4.8, 9.3, -8.5, 7.8], "PBEsol": [-2.1, 2.8, 4.1, 8.3, -8.0, 6.2]}, "relaxation_volume_Å3": {"r²SCAN": 2.3, "HSE06": 1.9, "PBEsol": 1.1}, "relaxation_volume_with_the_Fermi_level_at_the_conduction_band_Å3": {"r²SCAN": 1.9, "HSE06": 1.6, "PBEsol": 1.0}}, "hop": {"largest_moves_between_its_ends": "C by (1.5, -0.8, 1.5) Å and Si by (0.7, 0.4, -0.7) Å", "barrier_eV": {"r²SCAN": 3.83, "HSE06": 3.85, "PBEsol": 3.37}, "migration_dipole_eV": {"r²SCAN": [10.3, 17.1, -11.0, 9.2, -8.4, 7.7], "HSE06": [10.3, 17.3, -10.6, 9.3, -8.5, 7.8], "PBEsol": [9.9, 14.8, -9.1, 8.3, -8.0, 6.2]}, "migration_volume_Å3": {"r²SCAN": 3.8, "HSE06": 3.8, "PBEsol": 3.7}, "slopes_of_the_barrier": {"meV_per_%_of_biaxial_strain": {"(0 0 1)": {"r²SCAN": -294, "HSE06": -297, "PBEsol": -266}}, "meV_per_%_of_strain_under_uniaxial_stress": {"[1 0 0]": {"r²SCAN": -77, "HSE06": -75, "PBEsol": -74}, "[1 1 0]": {"r²SCAN": -218, "HSE06": -220, "PBEsol": -184}, "[0 1 0]": {"r²SCAN": -58, "HSE06": -57, "PBEsol": -53}}}, "classical_rates_with_an_assumed_prefactor_of_1e13_per_s": {"at_400_°C": {"log10_of_hops_per_s": {"r²SCAN": -15.7, "HSE06": -15.8, "PBEsol": -12.3}, "factor_at_1_GPa_of_pressure": {"r²SCAN": 0.67, "HSE06": 0.66, "PBEsol": 0.67}, "range_of_the_methods_in_decades": 3.6}, "at_1000_°C": {"log10_of_hops_per_s": {"r²SCAN": -2.2, "HSE06": -2.3, "PBEsol": -0.4}, "factor_at_1_GPa_of_pressure": {"r²SCAN": 0.81, "HSE06": 0.8, "PBEsol": 0.81}, "range_of_the_methods_in_decades": 1.9}}}, "agreement_of_the_methods": "Each of the defect's volumes and slopes has 3 methods. Of the 9 that aren't close to zero, they agree on every sign, and their range is a median 16% of the largest size.", "series_in_r²SCAN": {"hydrostatic_pressure": {"volume_change_%": [-1.5, 0.0, 1.5], "pressure_GPa": [3.51, 0.0, -3.3], "lowest_form": {"mean_distance_from_N_to_its_3_nearest_Si_Å": [1.787, 1.792, 1.797], "mean_distance_from_an_empty_site_of_C_to_its_neighbours_less_any_that_has_left_its_site_Å": [1.877, 1.893, 1.91]}, "saddle": {"mean_distance_from_N_to_its_3_nearest_Si_Å": [1.737, 1.742, 1.747], "mean_distance_from_an_empty_site_of_C_to_its_neighbours_less_any_that_has_left_its_site_Å": [1.852, 1.865, 1.878]}, "barrier_eV": [3.912, 3.83, 3.751]}, "biaxial_strain_on_(0 0 1)": {"strain_%": [-2.0, -1.0, 0.0, 1.0, 2.0], "stress_GPa": [-13.58, -6.51, 0.0, 5.98, 11.45], "volume_change_per_unit_strain": 1.82, "lowest_form": {"mean_distance_from_N_to_its_3_nearest_Si_Å": [1.766, 1.779, 1.792, 1.805, 1.819], "mean_distance_from_an_empty_site_of_C_to_its_neighbours_less_any_that_has_left_its_site_Å": [1.863, 1.878, 1.893, 1.909, 1.927]}, "saddle": {"mean_distance_from_N_to_its_3_nearest_Si_Å": [1.738, 1.739, 1.742, 1.746, 1.75], "mean_distance_from_an_empty_site_of_C_to_its_neighbours_less_any_that_has_left_its_site_Å": [1.835, 1.849, 1.865, 1.881, 1.897]}, "barrier_eV": [4.341, 4.106, 3.83, 3.522, 3.187]}, "uniaxial_stress_along_[1 0 0]_unless_another_is_named": {"strain_%": [-1.0, 0.0, 1.0], "stress_GPa": [-5.12, 0.0, 4.86], "volume_change_per_unit_strain": 0.73, "lowest_form": {"direction": ["[1 0 0]", null, "[0 1 0]"], "mean_distance_from_N_to_its_3_nearest_Si_Å": [1.786, 1.792, 1.797], "mean_distance_from_an_empty_site_of_C_to_its_neighbours_less_any_that_has_left_its_site_Å": [1.89, 1.893, 1.904]}, "saddle": {"direction": ["[0 1 0]", null, "[1 1 0]"], "mean_distance_from_N_to_its_3_nearest_Si_Å": [1.737, 1.742, 1.739], "mean_distance_from_an_empty_site_of_C_to_its_neighbours_less_any_that_has_left_its_site_Å": [1.858, 1.865, 1.876]}, "barrier_eV": [3.973, 3.83, 3.749]}}, "run_times": ["r²SCAN relaxation and search for lower states of the perfect supercell, in the DFT code (160 atoms): 89 s on 8 vCPUs (AMD EPYC).", "r²SCAN relaxation and search for lower states, in the DFT code (159 atoms): 203 s on 8 vCPUs (AMD EPYC).", "r²SCAN relaxations and searches for lower states under strain of the perfect supercell, in the DFT code, 5 runs (160 atoms): 114 to 222 s each on 8 vCPUs (AMD EPYC).", "r²SCAN relaxations and searches for lower states under strain, in the DFT code (159 atoms): 1,252 s on 8 vCPUs (AMD EPYC).", "r²SCAN saddle search and search for lower states, in the DFT code (159 atoms): 532 s on 8 vCPUs (AMD EPYC).", "r²SCAN saddle searches and searches for lower states under strain, in the DFT code (159 atoms): 1,435 s on 8 vCPUs (AMD EPYC).", "HSE06 relaxation and search for lower states of the perfect supercell, in the DFT code (160 atoms): 21 s on one H100.", "HSE06 relaxation and search for lower states, in the DFT code (159 atoms): 24 s on one H200.", "HSE06 saddle search and search for lower states, in the DFT code (159 atoms): 43 s on one H200.", "PBEsol relaxation and search for lower states of the perfect supercell, in the DFT code (160 atoms): 37 s on 8 vCPUs (AMD EPYC).", "PBEsol relaxation and search for lower states, in the DFT code (159 atoms): 54 s on 8 vCPUs (AMD EPYC).", "PBEsol saddle search and search for lower states, in the DFT code (159 atoms): 69 s on 8 vCPUs (AMD EPYC)."]}